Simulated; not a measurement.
{"formula": "CdGa4Sb4Se", "space_group": "R3m", "property": "self-trapping of a carrier as a small polaron", "of": {"carrier": "electron"}, "method": {"name": "r²SCAN+rVV10 supercell at one k-point, searched from several distortions in PBEsol, with the carrier's self-interaction avoided by taking its energy from an orbital of the distorted, neutral cell and its forces from a run with a twentieth of it", "program": "VASP 6.6.1, with our DFT code for the permittivities", "known_error": "In 34 cases in oxides and halides, of which only three were free holes, it agreed with measurement on whether a carrier traps itself."}, "notes": ["A starting distortion around a single atom was calculated for Ga, and for no other element. A lower state may have been missed, since the starting structures covered three of the four sites of Ga.", "Only a few of the crystal's bonds and sites were distorted, so a trap elsewhere isn't ruled out.", "The values leave out spin–orbit coupling.", "The remaining notes are on the crystal's structure and ground state.", "The ground state's two gaps alone don't show whether spin–orbit coupling has inverted the bands.", "With spin–orbit coupling a gap in r²SCAN+rVV10 is usually too narrow, unless the bands are inverted, so it needn't be nearer the real one than the gap without."], "caution": "The crystal's structure or ground state is in some doubt; see the notes after the results.", "structure": {"cell": {"a": 4.312, "c": 53.007}, "sites": [["Cd", "3a", 0, 0, 0], ["Ga", "3a", 0, 0, 0.1981], ["Ga", "3a", 0, 0, 0.3986], ["Ga", "3a", 0, 0, 0.5979], ["Ga", "3a", 0, 0, 0.7982], ["Sb", "3a", 0, 0, 0.1481], ["Sb", "3a", 0, 0, 0.5479], ["Sb", "3a", 0, 0, 0.7481], ["Sb", "3a", 0, 0, 0.9478], ["Se", "3a", 0, 0, 0.3526]], "relaxed_in": "r²SCAN+rVV10", "starting_structure": "a calculated one, made by putting other elements into a structure from the Materials Project or the Crystallography Open Database and relaxing it with the learned potential PET-OMat"}, "values": {"trapping_energy_eV": 0.0}, "ground_state": {"method": "r²SCAN+rVV10", "program": "our DFT code", "energy_above_hull_meV_per_atom": 7, "magnetic_order": "none"}, "notes_on_the_results": {"notes": ["The supercell has 70 atoms, and its images lie 11.4 Å apart. In that cell, at one mean-value k-point, away from Γ, VASP relaxed three starting distortions with PBEsol, in which none bound the electron, and then the likeliest of them with r²SCAN+rVV10. In r²SCAN+rVV10, at that k-point, the undistorted cell's lowest empty orbital is 53% on Ga, 34% on Sb, 7% on Se and 6% on Cd, counting only what lies within spheres about the atoms, which would miss much of it if it is s-like.", "No self-trapped electron was found. From the likeliest starting structure it spread too far to count as localised in both functionals, even when the forces that it exerts on the atoms were artificially increased. So the trapping energy is given as 0. A large polaron, wider than the cell, isn't ruled out.", "The remaining notes are on the crystal's structure and ground state.", "In r²SCAN+rVV10, a gap as narrow as this crystal's is often half the real one, or less."]}, "run_times": {"this_property": ["Our DFT code, r²SCAN single point, 2 runs (10 atoms): 5 s (49 k-points) and 10 s (169 k-points) on 4 vCPUs (AMD EPYC 9R45).", "Our DFT code, r²SCAN single point with band energies, 2 runs (10 atoms, 100 k-points): 11 s (bands at 20 k-points) and 19 s (bands at 55 k-points) on 4 vCPUs.", "Our DFT code, r²SCAN DFPT permittivity and Born charges with their ground state (10 atoms, 25 k-points): 5.5 min on 4 vCPUs (AMD EPYC).", "Our DFT code, r²SCAN DFPT Γ-point phonons with their ground state (10 atoms, 25 k-points): 6.0 min on 16 vCPUs (AMD EPYC)."]}}